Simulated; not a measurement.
{"formula": "CsFeF4", "space_group": "P4/nmm", "property": "band gap", "method": {"name": "HSE06, without phonons or spin–orbit coupling", "program": "dft", "known_error": "In our tests on 44 magnetic insulators of 3d metals, HSE06 missed the measured gap, mostly an edge of absorption, by 0.7 eV on average, and was usually too wide."}, "notes": ["Whether the gap is direct is judged in the zone of the magnetic cell, which is twice as large as the crystal's primitive cell and folds its bands.", "Excitations within a partly filled d shell can absorb light far below this gap.", "The remaining notes are on the crystal's structure and ground state.", "r²SCAN+U can choose the wrong magnetic order, or give one to a crystal that really has none."], "structure": {"origin_choice": 2, "cell": {"a": 7.827, "c": 6.523}, "sites": [["Cs", "2a", 0.75, 0.25, 0], ["Cs", "2c", 0.25, 0.25, 0.0533], ["Fe", "4e", 0, 0, 0.5], ["F", "8i", 0.25, 0.5024, 0.4567], ["F", "8j", 0.0274, 0.0274, 0.7842]], "relaxed_in": "r²SCAN+U (U = 2.5 eV on Fe)", "starting_structure": "a calculated one from the Materials Project"}, "values": {"band_gap_eV": 4.87, "gap_type": "indirect, but nearly direct", "least_direct_gap_eV": 4.88, "sizes_of_the_largest_moments_within_atomic_spheres_μB": {"Fe": 4.06, "F": 0.12}}, "ground_state": {"method": "r²SCAN+U", "program": "dft", "energy_above_hull_meV_per_atom": 0, "band_gap_eV": 3.57, "magnetic_order": "antiferromagnetic"}, "run_times": {"this_property": ["HSE06 single point with band energies (48 atoms, 8 k-points, bands at 3 k-points, spin-polarised): 93 s on 32 vCPUs (AMD EPYC)."]}}